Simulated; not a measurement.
{"formula": "Sc2CF2", "space_group": "P-3m1", "property": "point defect", "of": {"defect": "O on F's site"}, "method": {"name": "r²SCAN+rVV10 supercell at one k-point, searched from several starting structures in PBEsol, relaxed in VASP, given its energies by single points in our DFT code, corrected for its size, and set against HSE06's band edges", "program": "VASP 6.6.1 for the supercells' structures, with our DFT code for their energies, our DFT code for the band edges and the permittivity, and pydefect 0.10.1 for the correction", "known_error": "Twenty-four acceptors' levels were 0.26 eV from measured ones on average, and mostly too deep; formation energies were 0.5 eV off for Schottky and Frenkel pairs, nearly all in halides, and a like calculation of neutral oxygen vacancies was 0.8 eV off. All those tests but the oxygen vacancies' had VASP's energies for the supercells, and not our DFT code's. The cells weren't relaxed again in our DFT code, which would usually change the energies only slightly."}, "notes": ["Charges from +1 to −1 were calculated, in a supercell of 90 atoms whose images lie 9.9 Å apart. There, at one mean-value k-point, away from Γ, VASP relaxed eight defect structures with PBEsol, and then, with r²SCAN+rVV10, the best at each charge that the defect held. A relaxation stops, often at its first step in the second functional, once it is predicted to gain under 4 meV more in the first or 8 meV in the second, and that gain is counted. One that runs out of steps may have up to 50 meV left. The size correction (after Kumagai and Oba) uses a static permittivity of 10 to 31 by axis.", "F₂ and O₂ are taken as no richer than at 1000 K and 1 bar, and all else is at 0 K.", "Only the nearest neighbours are listed, so longer bonds may be left out.", "The remaining notes are on the crystal's structure and ground state.", "The gap in r²SCAN+rVV10 is typically 20 to 30% too narrow, by our tests."], "caution": "Some of these results are doubtful; see the notes after them.", "structure": {"cell": {"a": 3.302, "c": 6.435}, "sites": [["Sc", "2d", "1/3", "2/3", 0.1954], ["C", "1a", 0, 0, 0], ["F", "2d", "1/3", "2/3", 0.6367]], "relaxed_in": "r²SCAN+rVV10", "starting_structure": "a calculated one from the Open Quantum Materials Database"}, "values": {"host_band_gap_eV": 1.85, "stable_charges": [0, -1], "further_charges_may_be_stable": true, "transition_levels": [{"charges": "0/-1", "above_valence_band_eV": null, "below_conduction_band_eV": null}], "formation_energy_with_fermi_level_at_valence_band_top_eV": {"0": null, "-1": 2.21}, "formation_energy_with_fermi_level_in_mid_gap_eV": 1.29, "growth_for_these_energies": {"favours_the_defect": "most", "chemical_potentials_from_elements_at_0_K_eV": {"O": -5.56, "F": -5.22}, "in_equilibrium_with": ["elemental C", "solid Sc₂CO from our own calculations", "solid ScOF from the Materials Project"]}}, "ground_state": {"method": "r²SCAN+rVV10", "program": "our DFT code", "energy_above_hull_meV_per_atom": 0, "magnetic_order": "none"}, "notes_on_the_results": {"notes": ["Aligned by the mean electrostatic potential, HSE06's valence-band top lies 0.21 eV below r²SCAN+rVV10's, and its conduction-band bottom 0.39 eV above r²SCAN+rVV10's, whose gap is 1.25 eV with the supercell's settings. Unless it is said below, a deep level stays put while those edges move, so its depth changes by that edge's shift.", "The formation energies and levels are from single points in our DFT code with r²SCAN+rVV10, at the same k-point, on the structures that VASP relaxed: the perfect cell's and the defect's at a charge of −1. The elements' energies are our DFT code's too, as the chemical potentials are. The structures, the spins, the orbitals that decide which states count, the trapped hole's binding and the band masses are VASP's. So are r²SCAN's own gap and band edges above.", "The level (0/−1) isn't settled: at a charge of 0, not every starting structure settled in the search for a distortion that traps its hole. It isn't known whether the defect can turn positive.", "At a charge of −1, it has 3 Sc at 2.06 Å and 3 F at 2.66 Å, where F had 3 Sc at 2.19 Å and 3 F at 2.59 Å.", "These further numbers aren't settled. At a charge of 0 the search for a trapped hole found one that is bound by 0.63 eV, but only 13% of it lies on its leading atom. The distortion that traps the hole costs 0.45 eV, so that its light would peak at 0.78 eV. With a calculated band mass of 1.9 free-electron masses, a hydrogen-like model would bind the hole at a charge of 0 by roughly 0.056 eV.", "These numbers aren't settled, and are only for information. With the Fermi level at the valence-band top, the formation energy came out at 2.16 eV or less at a charge of 0. A bound isn't a run's energy, but that of the next charge with a weakly bound carrier added."]}, "run_times": {"this_property": ["Our DFT code, r²SCAN single point, 2 runs (5 atoms): 3 s (726 k-points) and 4 s (196 k-points) on 4 vCPUs (AMD EPYC).", "Our DFT code, r²SCAN single point with band energies, 2 runs (5 atoms, 196 k-points): 3 s (bands at 132 k-points) and 4 s (bands at 22 k-points) on 4 vCPUs (AMD EPYC).", "Our DFT code, HSE06 single point with band energies (5 atoms, 288 k-points, bands at 1 k-point): 20 s on 16 vCPUs (Intel Xeon).", "Our DFT code, r²SCAN single point with band energies (5 atoms, 375 k-points, bands at 4 k-points): 6 s on 4 vCPUs (Intel Xeon).", "Our DFT code, r²SCAN DFPT Γ-point phonons, permittivity and Born charges with their ground state (5 atoms, 288 k-points, further k-points of its own for the field's response): 47 s on 4 vCPUs (Intel Xeon).", "pydefect, finite-size charge corrections, 10 runs: 2 to 3 s each on 4 vCPUs, summing to 23 s.", "Our DFT code, r²SCAN+rVV10 single point, 2 runs (90 atoms, 1 k-point): 43 s (charged cell) and 72 s on 4 vCPUs (Intel Xeon).", "Our DFT code, r²SCAN+rVV10 single point with band energies (5 atoms, 375 k-points, bands at 4 k-points): 8 s on 4 vCPUs (Intel Xeon).", "Its runs, timed or not, include those on the perfect crystal, and any on an element, but not those behind its hull of competing phases."]}}